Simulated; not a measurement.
{"formula": "PuSe2Br2", "space_group": "P-1", "property": "relaxed structure and formation energy", "method": {"name": "r²SCAN+rVV10", "program": "dft", "known_error": "On compounds of Pa to Cm in our tests, with or without rVV10, it missed over 50 measured formation enthalpies by 0.07 to 0.08 eV per atom and 147 volumes by 2.2% on average."}, "notes": ["A learned potential took the relaxation's first steps, and DFT finished it. No distortion of lower symmetry was looked for, except any that an order of spins or orbitals brings, so the crystal may be unstable against one.", "The values with spin–orbit coupling rest on a further run, with no atom moved and the spins started along c. All the others leave it out. With Pa to Cm we haven't tested the coupling's effect on the formation energy against measurement, and it can differ much between functionals and between programs.", "The hull is built from a list of measured and predicted phases of these elements, in the same method. Most of those were relaxed by a learned potential and then loosely by DFT, which in a few left the potential's cell as it was.", "In our tests the cohesive energies of Th to Cm missed by up to 1 eV per atom.", "The density takes Pu's mass number as 244.", "A label such as Se1 counts that element's sites, in the structure's order.", "Our list of phases has no other structure of this formula, so none was compared.", "A partly filled 5f shell has several states in r²SCAN, and a calculation can end in one that is up to 0.1 eV per atom above the lowest, with another gap and another ranking of the magnetic orders.", "The moments on plutonium are the spins alone, without the orbital moment, which opposes the spin and is usually as large or larger. The real moments on plutonium, and their order, may be quite different, or they may vanish. With five 5f electrons plutonium's real moment is about 1 μB at most, and with six it is zero, so a larger spin here doesn't mean a larger real moment.", "Plutonium has no stable isotope, so this crystal is radioactive.", "Its gap is called direct or indirect in the zone of the magnetic cell, which is twice as large as the crystal's primitive cell and folds its bands. r²SCAN puts the filled 5f levels of plutonium too high and the empty ones too low, so the real gap may be much wider than r²SCAN's, as it was by 1.5 to 2 eV in our tests of three dioxides.", "r²SCAN+rVV10 can choose the wrong magnetic order, or give one to a crystal that really has none."], "structure": {"cell": {"a": 7.183, "b": 7.445, "c": 7.377, "alpha": 65.9, "beta": 68.05, "gamma": 61.13}, "sites": [["Pu", "2i", 0.1469, 0.201, 0.0018], ["Se", "2i", 0.0769, 0.595, 0.6701], ["Se", "2i", 0.2405, 0.4575, 0.1424], ["Br", "2i", 0.187, 0.969, 0.7506], ["Br", "2i", 0.4209, 0.824, 0.2502]], "relaxed_in": "r²SCAN+rVV10", "before_relaxation": {"source": "a calculated one from the Open Quantum Materials Database", "space_group": "P-1", "cell": {"a": 7.298, "b": 7.416, "c": 8.054, "alpha": 68.2, "beta": 68.3, "gamma": 60.63}, "sites": [["Pu", "2i", 0.1531, 0.1931, 0.0002], ["Se", "2i", 0.0638, 0.5813, 0.6996], ["Se", "2i", 0.2433, 0.4706, 0.1097], ["Br", "2i", 0.1716, 0.9698, 0.7642], ["Br", "2i", 0.4228, 0.8416, 0.2361]]}}, "values": {"formation_energy_eV_per_atom": -1.327, "energy_above_hull_meV_per_atom": 44, "cohesive_energy_eV_per_atom": 3.74, "band_gap_eV": 0.48, "gap_is_direct": true, "least_direct_gap_eV": 0.48, "density_g_per_cm3": 6.07, "volume_Å3_per_atom": 30.76, "magnetic_order": "antiferromagnetic", "kind_of_order_is_decided_in_this_method": true, "net_moment_μB_per_formula_unit": 0.0, "formation_energy_with_spin_orbit_eV_per_atom": -1.33, "band_gap_with_spin_orbit_eV": 0.49, "dimensions_of_bonding": 2, "is_polar": false, "nearest_neighbours_Å": {"Se–Se": 2.31, "Pu–Br": 2.87}, "neighbours": {"Pu": "4 Br at 2.87 to 2.92 Å and 4 Se (2 at 2.91, 1 at 2.92 and 1 at 2.93 Å)", "Se1": "1 Se at 2.31 Å and 2 Pu at 2.91 Å", "Se2": "1 Se at 2.31 Å and 2 Pu at 2.92 and 2.93 Å", "Br1": "2 Pu at 2.87 and 2.91 Å (100° apart)", "Br2": "2 Pu at 2.88 and 2.92 Å (101° apart)"}, "shortest_distances_of_other_pairs_Å": {"Pu–Pu": 3.89}, "lowest_mixture_of_other_formulas": [{"formula": "PuBr3", "space_group": "C2/m", "share_of_atoms": 0.533, "formation_energy_eV_per_atom": -1.936, "structure_is_from": "the Materials Project"}, {"formula": "Pu2Se5", "space_group": "P4_2/nmc", "share_of_atoms": 0.233, "formation_energy_eV_per_atom": -1.448, "structure_is_by_analogy": true}, {"formula": "Se", "share_of_atoms": 0.233}], "energy_above_that_mixture_meV_per_atom": 44}, "notes_on_the_results": {"notes": ["Through its 4 Se and 4 Br, Pu shares a face with 1 Pu, and edges with 2 Pu.", "The strongest bonds, judged by their lengths, form layers, and the shortest contact between those is Se–Br at 3.56 Å.", "The formation energy is relative to distorted δ-Pu (not its usual form, antiferromagnetic in r²SCAN+rVV10, unlike the real metal), trigonal Se and solid Br₂.", "Spin–orbit coupling changes the gap by at most a third, and on average narrows the direct gaps by under a third of the least one, so the bands are taken not to be inverted by it."]}, "run_times": {"relaxation_and_ground_state": ["The learned potential PET-OMat, first guess at the structure, which DFT may not use (10 atoms): 10 s on 4 vCPUs (AMD EPYC).", "r²SCAN+rVV10 single point, 30 runs (spin-polarised): from 23 s (10 atoms, 48 k-points, light settings) to 16 min (20 atoms, 50 k-points, light settings) on 16 vCPUs, summing to 76 min.", "r²SCAN+rVV10 relaxation, 5 runs (spin-polarised): from 90 s (10 atoms, 4×4×4 k-mesh, 2 steps) to 7.5 min (20 atoms, 72 k-points, 4 steps) on 16 vCPUs (Intel Xeon), summing to 22 min.", "r²SCAN+rVV10 single point with band energies, 3 runs (20 atoms, spin-polarised): from 2.2 min (72 k-points, bands at 69 k-points) to 3.9 min (72 k-points, bands at 136 k-points) on 16 vCPUs, summing to 8.6 min.", "r²SCAN+rVV10+SOC single point with band energies, 2 runs (20 atoms, 24 k-points): 45 min (bands at 13 k-points) and 2.3 h (with a search for the band edges over many further k-points) on 16 vCPUs (Intel Xeon).", "Together these used 77 vCPU-hours."]}}